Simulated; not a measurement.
{"formula": "KCaF3", "space_group": "Pnma", "property": "effective masses", "method": {"name": "r²SCAN without spin–orbit coupling or phonons, as the bare bands' conductivity masses, averaged over each edge's carriers at 300 K", "program": "The DFT code and BoltzTraP2 26.3.1", "known_error": "We have no test on bands as narrow as its holes', whose masses depend strongly on the functional, and whose real carriers often hop as small polarons, while in our tests the electrons' masses of 12 semiconductors were 8% off HSE06's."}, "notes": ["A carrier's mass is the harmonic mean over directions.", "The distance to the next band is the least at one k-point, among the states within 0.1 eV of the edge.", "Coordinates of k are in the reciprocal axes of the conventional cell.", "The remaining notes are on the crystal's structure and ground state.", "The gap of a halide in r²SCAN is typically 25 to 35% too narrow, by our tests."], "caution": "The crystal's structure or ground state is in some doubt; see the notes after the results.", "values": {"electron_mass_mₑ": 0.57, "electron_density_of_states_mass_mₑ": 0.57, "effective_density_of_conduction_states_at_300_K_per_cm3": 1.1e+19, "conduction_bottom_at": "Γ", "distance_to_the_next_conduction_band_eV": 1.75, "hole_mass_mₑ": 17, "hole_masses_by_direction_mₑ": {"along b": 17, "along c": 17, "along a": 18}, "hole_density_of_states_mass_mₑ": 31, "effective_density_of_valence_states_at_300_K_per_cm3": 4.3e+21, "valence_top_at": "zone-boundary point k = (0.5, 0, 0.5)", "distance_to_the_next_valence_band_eV": 0.0}, "structure": {"cell": {"a": 6.227, "b": 8.693, "c": 6.114}, "sites": [["K", "4c", 0.0423, 0.25, 0.489], ["Ca", "4a", 0, 0, 0], ["F", "4c", 0.4718, 0.25, 0.5835], ["F", "8d", 0.2098, 0.5445, 0.7083]], "relaxed_in": "r²SCAN", "starting_structure": "a calculated one from the Materials Project"}, "ground_state": {"method": "r²SCAN", "program": "dft", "energy_above_hull_meV_per_atom": 1, "magnetic_order": "none"}, "notes_on_the_results": {"notes": ["Two bands meet at the valence top.", "The remaining notes are on the crystal's structure and ground state.", "The crystal's relaxation began in space group P2_1/m with 20 atoms in the primitive cell, and ended within 0.03 Å of the higher symmetry of space group Pnma.", "Learned potentials relaxed some other structures of this formula and put them higher, and DFT didn't calculate them, so one may still be lower."]}, "run_times": {"this_property": ["r²SCAN single point with band energies, 5 runs (20 atoms, 36 k-points): from 11 s (bands at 52 k-points) to 24 s (bands at 258 k-points) on 16 vCPUs (AMD EPYC), summing to 98 s.", "r²SCAN single point with band energies (20 atoms, 36 k-points, bands at 1 k-point): 15 s on 4 vCPUs (AMD EPYC).", "BoltzTraP2, band interpolation and Boltzmann transport (20 atoms, 20 bands, 564 irreducible k-points): 9 s on 4 vCPUs (AMD EPYC).", "Together these used 28 vCPU-minutes."]}}